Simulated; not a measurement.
{"material": "amorphous SiO₂/largely crystalline HfO₂ with an oxide layer of 75% P and 25% Ba", "family": "dipole layers between amorphous silica and largely crystalline hafnia", "design": {"dopant": "P", "codopant": "Ba", "share": 25}, "added_cations_1e14_per_cm2": {"Ba": 1.81, "P": 5.44}, "method": "Learned potentials made this structure. NEP89 quenched the two films, and PET-MAD relaxed them, and then, with every mass set to 25 u, melted the middle of the stack at 5000 K, held it at 3200 K for 4.5 ps, cooled it to 1400 K in 9 ps and then to 100 K, and relaxed it. r²SCAN at 500 eV (PAW, Γ point, dipole correction) then relaxed it for up to 12 steps, towards 0.12 eV/Å. Atoms tagged 0 stayed where the potentials put them, and those tagged 2 moved as one body. The undoped stacks' and crystalline oxides' values were calculated beforehand in the DFT code, with the same PAW files. A threshold shift is the vacuum step of a blank, which is the same stack with a layer of HfO₂, less this stack's. In trials with P alone, no chain of bonds joined the silica to the hafnia in 3 of 16 cells. The shift of such a cell is that of two separate faces with the oxide between them, and not of a bonded gate stack.", "check_against_measurements": "This method missed its check: for six elements, differences between mean shifts were 0.32 V off, where 0.25 was allowed and predicting no change gives 0.44. That supports a large change's direction, and not its size. The other quantities are unchecked. No measured shift was compared for Ba. No measured shift was compared for P.", "limits": "There is no silicon channel, gate metal or fixed charge, and the layer was put at the interface by hand. The potentials have no explicit long-range electrostatics. PET-MAD's energies favour large dipoles more than r²SCAN's do, so it probably exaggerates differences between layers. The slab's free faces can set its gap. The melt's height is fixed by an assumed volume for each oxide, which the added thickness mostly repeats.", "note": "This is one small glass. Its step scatters from glass to glass by 0.6 to 1.2 V, depending on the layer, so only the mean of many is a prediction. A state's shares are as the DFT code divides it among the atoms, and another division would give other shares.", "zero_of_the_shifts": "The blank only adds HfO₂ to HfO₂, which should shift nothing, yet its vacuum step lies 0.26 ± 0.05 V from that of the stack with no layer, for an unknown cause. So the zero of these shifts is unsure by about that much, and those from the blank were mostly more negative than the measured ones.", "threshold_shift_of_all_cells_V": {"mean": -0.817, "standard_error": 0.097, "cells": 127, "mean_from_the_stack_with_no_layer": -0.553}, "r2SCAN": {"vacuum_step_hafnia_less_silica_eV": -0.45, "slab_gap_eV": 4.163, "highest_filled_state_shares": {"Si": 0.0, "O": 0.93, "Hf": 0.07, "P": 0.0, "Ba": 0.0}, "lowest_empty_state_shares": {"Si": 0.0, "O": 0.4, "Hf": 0.6, "P": 0.0, "Ba": 0.0}, "threshold_shift_V": -1.334, "largest_force_left_eV_per_angstrom": 0.393, "dopants": {"Ba": {"effective_coordination_number": 4.97, "oxygen_bond_angstrom": 2.709, "share_of_its_oxygens_on_Si": 0.44, "share_of_its_oxygens_on_Hf": 0.11}, "P": {"effective_coordination_number": 3.84, "oxygen_bond_angstrom": 1.536, "share_of_its_oxygens_on_Si": 0.23, "share_of_its_oxygens_on_Hf": 0.5}}, "Si_O_Si_bridges": 44, "oxygens_on_one_Si": 8, "O_O_bonds": 0}, "structure_from_the_learned_potentials": {"cell_angstrom": [10.5, 10.5, 30.0], "elements": "Si Si Si O O Si O Si O O O O O Si O Si O Si O O O Si O O Si O O O O O Si Si Si O Si Si O Si O O O O Si O Si O O O O O Si Si O O O Si Si O O O Si O O Si O O O O O O O O O O Hf O Hf Hf Hf O O Hf O O O O O O Hf Hf O Hf Hf O O Hf Hf O O Hf Hf Hf O O O Hf O Hf O Hf Hf O O O O O Hf O O Hf O O O O O O O O O O Hf O O O O O Hf O O Hf O O O Hf O O P O O P O O O Ba P O O O O P O O P O P O Ba O O", "tags": "0111111110000101010111011111001000110011111001111100000000010000100101112111222211211221122121221212212121112212111211221111212112112221212222211111111111111111111111111", "positions_angstrom": [[6.223, 4.49, 6.41], [6.214, 4.387, 9.487], [9.738, 1.628, 10.251], [4.175, 2.53, 12.343], [8.702, 5.78, 12.644], [1.802, 4.931, 10.66], [0.924, 4.994, 9.264], [9.76, 10.421, 12.54], [1.034, 4.802, 12.034], [4.187, 0.811, 5.76], [7.568, 8.087, 5.862], [6.368, 3.982, 7.938], [7.666, 4.291, 5.663], [3.344, 7.733, 11.011], [9.73, 7.758, 7.343], [4.286, 1.226, 13.261], [4.166, 2.169, 7.954], [6.73, 9.849, 12.359], [9.373, 4.705, 7.597], [9.544, 1.413, 11.868], [0.604, 0.752, 9.946], [1.859, 10.261, 14.22], [4.89, 8.663, 6.215], [10.397, 9.371, 11.44], [7.55, 5.881, 11.603], [5.361, 5.768, 9.479], [7.269, 7.218, 10.661], [6.792, 10.008, 10.731], [3.679, 10.112, 8.054], [10.27, 10.38, 7.07], [7.398, 0.006, 9.276], [9.988, 9.17, 8.084], [6.169, 7.696, 6.671], [6.127, 0.39, 8.235], [5.962, 7.252, 9.684], [4.049, 2.671, 10.752], [9.416, 6.224, 5.313], [9.2, 7.764, 5.808], [9.875, 3.179, 9.945], [2.854, 3.672, 10.388], [2.946, 0.328, 13.107], [0.369, 0.056, 17.463], [1.041, 9.678, 10.249], [8.571, 9.499, 8.761], [10.389, 3.931, 8.61], [4.712, 8.117, 10.247], [8.312, 1.31, 9.551], [7.476, 4.674, 10.486], [2.619, 6.384, 10.593], [8.254, 9.943, 12.945], [9.216, 4.729, 5.967], [3.746, 9.859, 6.433], [6.428, 7.874, 8.294], [5.076, 3.48, 5.805], [2.205, 9.547, 5.893], [0.645, 10.102, 5.737], [0.906, 2.618, 6.068], [0.977, 9.071, 8.704], [0.717, 1.18, 5.265], [5.462, 3.192, 10.212], [3.995, 2.358, 6.334], [5.842, 6.102, 6.372], [2.51, 2.918, 5.942], [4.596, 0.791, 8.716], [4.083, 1.094, 10.222], [0.59, 2.769, 7.688], [10.373, 3.712, 5.391], [2.381, 9.037, 10.903], [10.183, 8.895, 5.042], [6.201, 8.385, 12.975], [5.673, 0.406, 12.973], [3.918, 7.453, 12.576], [9.775, 4.7, 23.136], [6.325, 0.428, 19.435], [8.216, 4.665, 18.969], [7.73, 8.325, 20.91], [1.026, 0.565, 23.429], [6.275, 8.474, 24.526], [2.771, 3.227, 24.528], [6.275, 9.947, 23.137], [2.973, 3.634, 19.522], [9.855, 2.472, 20.832], [6.274, 1.975, 22.943], [0.992, 0.849, 21.108], [3.322, 5.993, 18.905], [4.523, 1.93, 24.901], [1.025, 1.935, 24.901], [4.505, 1.206, 21.377], [6.328, 1.942, 20.798], [9.775, 3.229, 24.528], [2.776, 9.95, 23.142], [9.6, 7.312, 20.852], [6.272, 3.226, 24.528], [9.138, 5.108, 17.085], [1.025, 7.183, 24.902], [9.778, 8.478, 24.53], [4.807, 0.982, 18.054], [2.775, 1.978, 22.943], [5.351, 8.088, 19.602], [4.525, 0.563, 23.428], [4.522, 5.812, 23.421], [8.029, 9.907, 19.862], [6.278, 7.224, 22.939], [4.671, 5.751, 21.376], [8.021, 1.931, 24.899], [1.185, 10.183, 19.358], [6.286, 5.442, 19.097], [2.738, 2.092, 20.826], [8.026, 7.18, 24.895], [1.024, 5.817, 23.425], [6.176, 6.768, 20.778], [1.021, 4.377, 24.955], [7.923, 3.231, 20.492], [2.851, 0.863, 19.222], [10.017, 9.159, 20.097], [4.523, 4.372, 24.949], [3.8, 8.008, 18.437], [1.128, 3.394, 21.193], [9.781, 1.98, 22.944], [2.776, 8.476, 24.528], [9.521, 1.189, 19.124], [4.241, 1.854, 14.764], [10.101, 4.011, 19.437], [8.104, 0.801, 21.316], [8.023, 4.373, 24.95], [5.291, 2.76, 19.258], [9.777, 9.95, 23.141], [8.123, 5.86, 21.147], [0.294, 0.212, 13.747], [6.274, 4.697, 23.136], [1.475, 4.984, 19.713], [8.984, 1.565, 16.622], [4.526, 7.178, 24.895], [2.774, 7.227, 22.941], [9.786, 7.229, 22.942], [4.312, 9.735, 17.562], [8.024, 5.812, 23.424], [0.802, 6.198, 21.135], [2.772, 4.7, 23.139], [8.025, 0.562, 23.428], [4.527, 9.62, 24.953], [8.023, 9.622, 24.954], [1.027, 9.626, 24.958], [4.57, 4.529, 18.474], [5.218, 6.748, 14.622], [1.931, 3.049, 15.085], [7.497, 2.363, 16.445], [7.466, 3.306, 17.648], [1.919, 8.724, 14.36], [2.913, 2.072, 15.616], [2.885, 5.737, 14.747], [2.246, 0.634, 15.581], [9.209, 6.679, 18.856], [0.597, 6.804, 13.991], [9.996, 6.328, 17.47], [7.678, 2.933, 15.091], [10.07, 7.383, 16.431], [3.519, 2.327, 17.008], [3.767, 7.355, 16.508], [9.449, 0.537, 17.684], [2.145, 8.558, 19.321], [4.666, 5.037, 16.465], [3.992, 6.152, 15.628], [5.992, 5.95, 12.412], [5.319, 7.121, 13.137], [0.888, 5.886, 17.971], [10.0, 3.463, 13.665], [6.371, 1.36, 16.682], [8.43, 9.922, 17.817]]}, "structure_after_r2SCAN": {"cell_angstrom": [10.5, 10.5, 30.0], "elements": "Si Si Si O O Si O Si O O O O O Si O Si O Si O O O Si O O Si O O O O O Si Si Si O Si Si O Si O O O O Si O Si O O O O O Si Si O O O Si Si O O O Si O O Si O O O O O O O O O O Hf O Hf Hf Hf O O Hf O O O O O O Hf Hf O Hf Hf O O Hf Hf O O Hf Hf Hf O O O Hf O Hf O Hf Hf O O O O O Hf O O Hf O O O O O O O O O O Hf O O O O O Hf O O Hf O O O Hf O O P O O P O O O Ba P O O O O P O O P O P O Ba O O", "tags": "0111111110000101010111011111001000110011111001111100000000010000100101112111222211211221122121221212212121112212111211221111212112112221212222211111111111111111111111111", "positions_angstrom": [[6.223, 4.49, 6.41], [6.204, 4.388, 9.485], [9.727, 1.64, 10.243], [4.1, 2.537, 12.294], [8.662, 5.75, 12.641], [1.777, 4.912, 10.648], [0.926, 5.004, 9.233], [9.714, 10.426, 12.518], [0.964, 4.697, 11.977], [4.187, 0.811, 5.76], [7.568, 8.087, 5.862], [6.368, 3.982, 7.938], [7.666, 4.291, 5.663], [3.323, 7.745, 11.01], [9.73, 7.758, 7.343], [4.207, 1.227, 13.195], [4.166, 2.169, 7.954], [6.697, 9.877, 12.352], [9.373, 4.705, 7.597], [9.496, 1.417, 11.845], [0.603, 0.773, 9.942], [1.787, 10.232, 14.157], [4.89, 8.663, 6.215], [10.354, 9.39, 11.404], [7.533, 5.891, 11.578], [5.343, 5.762, 9.47], [7.263, 7.227, 10.636], [6.778, 10.023, 10.722], [3.679, 10.112, 8.054], [10.27, 10.38, 7.07], [7.398, 0.011, 9.272], [9.988, 9.17, 8.084], [6.169, 7.696, 6.671], [6.127, 0.39, 8.235], [5.945, 7.246, 9.674], [4.03, 2.687, 10.71], [9.416, 6.224, 5.313], [9.2, 7.764, 5.808], [9.857, 3.188, 9.931], [2.867, 3.706, 10.312], [2.878, 0.314, 13.056], [0.101, -0.545, 16.996], [1.025, 9.696, 10.247], [8.571, 9.499, 8.761], [10.389, 3.931, 8.61], [4.678, 8.104, 10.207], [8.312, 1.318, 9.518], [7.474, 4.685, 10.46], [2.563, 6.392, 10.666], [8.212, 9.978, 12.945], [9.216, 4.729, 5.967], [3.746, 9.859, 6.433], [6.428, 7.874, 8.294], [5.076, 3.48, 5.805], [2.205, 9.547, 5.893], [0.645, 10.102, 5.737], [0.906, 2.618, 6.068], [0.977, 9.071, 8.704], [0.717, 1.18, 5.265], [5.468, 3.184, 10.211], [3.995, 2.358, 6.334], [5.842, 6.102, 6.372], [2.51, 2.918, 5.942], [4.596, 0.791, 8.716], [4.063, 1.101, 10.205], [0.59, 2.769, 7.688], [10.373, 3.712, 5.391], [2.363, 9.051, 10.894], [10.183, 8.895, 5.042], [6.227, 8.393, 12.95], [5.596, 0.404, 12.938], [3.934, 7.531, 12.563], [9.53, 4.152, 22.739], [6.065, -0.136, 19.03], [7.993, 4.076, 18.61], [7.495, 7.765, 20.505], [0.781, 0.017, 23.032], [6.03, 7.926, 24.129], [2.526, 2.679, 24.131], [6.03, 9.4, 22.739], [2.816, 3.156, 19.335], [9.625, 1.885, 20.439], [6.03, 1.427, 22.546], [0.733, 0.284, 20.686], [3.069, 5.44, 18.487], [4.278, 1.383, 24.504], [0.78, 1.388, 24.504], [4.26, 0.607, 20.964], [6.102, 1.371, 20.428], [9.53, 2.681, 24.131], [2.531, 9.402, 22.745], [9.363, 6.758, 20.464], [6.027, 2.678, 24.13], [8.915, 4.516, 16.647], [0.78, 6.636, 24.504], [9.533, 7.93, 24.133], [4.564, 0.452, 17.732], [2.53, 1.43, 22.546], [5.131, 7.506, 19.15], [4.28, 0.016, 23.03], [4.278, 5.264, 23.024], [7.778, 9.329, 19.44], [6.033, 6.676, 22.542], [4.425, 5.222, 20.973], [7.776, 1.383, 24.502], [0.925, 9.661, 18.925], [6.092, 4.854, 18.735], [2.497, 1.537, 20.456], [7.781, 6.633, 24.498], [0.779, 5.269, 23.028], [5.941, 6.207, 20.367], [0.776, 3.83, 24.557], [7.71, 2.664, 20.138], [2.564, 0.399, 18.77], [9.772, 8.588, 19.657], [4.278, 3.824, 24.552], [3.536, 7.462, 18.046], [0.867, 2.824, 20.83], [9.536, 1.432, 22.547], [2.531, 7.928, 24.131], [9.267, 0.583, 18.677], [4.095, 1.913, 14.668], [9.887, 3.384, 19.017], [7.872, 0.214, 20.902], [7.778, 3.825, 24.553], [5.095, 2.224, 18.948], [9.532, 9.402, 22.744], [7.903, 5.306, 20.749], [0.247, 0.225, 13.715], [6.029, 4.15, 22.739], [1.239, 4.408, 19.348], [8.695, 0.948, 16.18], [4.281, 6.631, 24.498], [2.529, 6.679, 22.544], [9.541, 6.682, 22.545], [4.058, 9.215, 17.2], [7.779, 5.264, 23.026], [0.556, 5.641, 20.726], [2.527, 4.152, 22.742], [7.78, 0.014, 23.031], [4.282, 9.073, 24.556], [7.779, 9.074, 24.556], [0.782, 9.078, 24.561], [4.338, 3.973, 18.124], [5.247, 6.754, 14.589], [1.754, 3.052, 15.118], [7.232, 1.78, 16.08], [7.267, 2.669, 17.319], [1.843, 8.699, 14.282], [2.781, 2.07, 15.527], [3.229, 5.288, 14.103], [2.175, 0.613, 15.524], [9.001, 6.058, 18.463], [0.87, 6.57, 13.897], [9.78, 5.716, 17.081], [7.377, 2.418, 14.748], [9.872, 6.802, 16.075], [3.453, 2.25, 16.913], [3.275, 6.824, 16.102], [9.18, -0.077, 17.241], [1.929, 8.071, 18.964], [4.7, 4.766, 16.172], [4.002, 5.78, 15.264], [5.962, 5.969, 12.349], [5.331, 7.146, 13.106], [0.668, 5.249, 17.555], [9.653, 3.477, 13.764], [6.088, 0.792, 16.29], [8.156, 9.315, 17.383]]}, "run_times": ["melt and quench of 2 cells with the learned potential PET-MAD, 64 runs (169 atoms): 2,009 to 7,471 s each on 4 vCPUs (AMD EPYC, Intel Xeon).", "r²SCAN relaxation, 128 runs (169 atoms): 152 to 1,384 s each on 16 vCPUs (AMD EPYC, Intel Xeon).", "HSE06 single point, 4 runs (169 atoms): 619 to 763 s each on 16 vCPUs (AMD EPYC)."]}